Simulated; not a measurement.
{"subject": "Diffusion of one Mo adatom at an A step (with a square microfacet) of Co(0001)", "series": ["Adatoms at an A step (with a square microfacet) of Co(0001), in which the adatom changes", "Mo adatoms at an A step (with a square microfacet) of metals' close-packed faces, in which the substrate's metal changes"], "substrate": "The cell has Co₁₀₈ and one adatom, in 7.55 × 17.90 Å at 90°, and is 24.5 Å high. It was cut from the hcp crystal (a = 2.516 Å in RPBE, and r²SCAN+rVV10's c/a of 1.626), with close-packed rows along x, and its lowest 54 atoms are held. The slab is the vicinal (1 0 -1 8) face, whose straight steps have no kinks and lie only four or five rows apart. In RPBE the slab's moments of over 0.3 μB are all parallel. The clean slab was relaxed in each semilocal method, also from one random shake, which found nothing lower by over 0.02 eV. No other reconstruction was tried, whatever the real face does.", "method": {"RPBE": "Plane-wave PAW in the DFT code, with a cutoff of 420 eV (the middle of a smooth one), 4 × 2 k-points shifted off Γ, Gaussian smearing of 0.15 eV extrapolated to zero, and a dipole correction. Spin is collinear, with a free moment. Each site and saddle is converged to 0.03 eV/Å on DFT's own forces, and each saddle's DFT curvature along its path is negative or nearly zero, unless a doubt says otherwise. Forces had an SCF tolerance of 1e-6 eV an atom, which is looser than the default. Each energy had the default, and the program's search for lower electronic states. In a magnetic slab that search keeps the order of the slab's moments.", "r²SCAN+rVV10": "Converged in the same way at its own lattice constant (-2.1%), with a cutoff of 510 eV. RPBE's points didn't give its barriers, so it had a search of its own, from those paths.", "search": "The learned potential PET-OMat-S v1.0.0, corrected to this case's 57 RPBE points, proposed the structures. From 16 unlike places it found 5 sites and traced 4 paths between sites, and 2 exchanges with one surface atom, of which DFT followed the lowest if it came within about 0.6 eV of the hops. Every energy here is DFT's, but which sites a saddle joins, and the stability of each point in other directions, rest on that corrected potential.", "left_out": "The energies have no zero-point or thermal part, and no spin–orbit coupling. The cell is neutral, and the surface has no defects but those named."}, "known_errors": ["Against 5 measured barriers along steps, r²SCAN+rVV10's median error is 35% (0.27 eV), and against 10 measured Ehrlich–Schwoebel barriers it is 0.15 eV (120% of their mean size), with 0.68 eV the worst. PBEsol's are 39% and 136%, and RPBE's 30% and 98%. Always guessing the median measured value would err by 18% and 0.05 eV (44%), so both miss our marks. It was noticed afterwards that one measured descent probably counts from a trap at the step's brink. Counted so, r²SCAN+rVV10's median error falls to 0.10 eV (85%), which still misses. Real steps have kinks, at which descent can be easier. On flat faces, mostly of metals, r²SCAN+rVV10's barriers have a median error of 26% against 87 measurements, which misses our mark of 20%.", "Against 26 measured adsorption energies of metal atoms, nearly all on metals, r²SCAN+rVV10's median error is 26% (0.53 eV; always guessing the measured median gives 15%), and it binds too strongly in 21. That misses our mark of 10%.", "A harder search from other starts, begun on another potential, was made for 7 random cases of this sort (1 slower one had not ended, and may do worse). It changed none of 27 barriers by over 0.03 eV, and 1 more had a value in only one of the searches. Rearranged structures are only met by chance, and it met one over 0.1 eV below the usual search's lowest in none of those cases.", "In 4 random cases at steps, one more layer with a finer k-mesh and more vacuum changed barriers by a mean of 0.02 eV (4% of their mean size) and at most 0.05 eV, and adsorption energies by a mean of 0.01 eV (1% or less of their mean size) and at most 0.01 eV. It changed one case's Ehrlich–Schwoebel barriers by more, from +0.09 to -0.06 eV by a hop, and from -0.07 to -0.16 by exchange. Wider terraces weren't tried. "], "meanings": "An adsorption energy is from the clean slab and the free atom, and is negative where the atom binds. The terrace's hop runs along the step, between the first and second rows behind the edge's own. A barrier for descending counts from the lowest site at the brink, or from the terrace's if the brink has none. An Ehrlich–Schwoebel barrier is the descent's saddle less that of the terrace's hop. In an exchange the adatom takes the place of an atom of the edge, and pushes it out to the step's foot. Exchange on the terrace and along the foot isn't covered, though on some (100) faces it is the terrace's easier move.", "doubts": ["Some of these results are doubtful; see the notes after them."], "energies_eV": {"barrier for hopping on the terrace": {"RPBE": 0.299, "r²SCAN+rVV10": 0.252}, "barrier for hopping along the step's foot": {"RPBE": 0.522, "r²SCAN+rVV10": 0.342}, "barrier for descending by a hop": {"RPBE": 0.747, "r²SCAN+rVV10": 0.567}, "Ehrlich–Schwoebel barrier, by a hop": {"RPBE": 0.68, "r²SCAN+rVV10": 0.632}, "barrier for descending by exchange": {"RPBE": 0.139, "r²SCAN+rVV10": 0.131}, "Ehrlich–Schwoebel barrier, by exchange": {"RPBE": 0.072, "r²SCAN+rVV10": 0.196}, "energy at the step's foot, from the terrace": {"RPBE": -0.849, "r²SCAN+rVV10": -0.813}, "adsorption energy at the step's foot": {"RPBE": -4.232, "r²SCAN+rVV10": -4.136}}, "rates_per_second": {"about": "At 25, 100, 250 and 400 °C, for crossing one copy of that saddle from the site that its barrier counts from, by transition-state theory with no tunnelling or recrossing. Every method takes RPBE's prefactors, which treat the adatom alone, on a held slab, as a quantum harmonic oscillator. The prefactors haven't been checked against measurements, and an error of 0.1 eV in a barrier changes a rate 49-fold at 25 °C and 5.6-fold at 400 °C.", "hopping on the terrace": {"prefactor": "3.2e12, 3.2e12, 3.2e12, 3.2e12 (from vibrations of 3.2, 3.2 and 6.4 THz at the site, and 3.4 and 5.9 THz across the saddle)", "RPBE": "2.9e7, 3.0e8, 4.2e9, 1.9e10", "r²SCAN+rVV10": "1.8e8, 1.3e9, 1.2e10, 4.2e10"}, "hopping along the step's foot": {"prefactor": "3.7e12, 3.7e12, 3.7e12, 3.7e12 (from vibrations of 2.9, 3.3 and 5.1 THz at the site, and 2.6 and 5.1 THz across the saddle)", "RPBE": "5.6e3, 3.3e5, 3.4e7, 4.5e8", "r²SCAN+rVV10": "6.1e6, 8.9e7, 1.9e9, 1.0e10"}, "descending by a hop": {"prefactor": "4.9e12, 4.8e12, 4.8e12, 4.8e12 (from vibrations of 2.7, 3.0 and 5.5 THz at the site, and 2.5 and 3.9 THz across the saddle)", "RPBE": "1.1e0, 3.9e2, 3.0e5, 1.2e7", "r²SCAN+rVV10": "1.3e3, 1.1e5, 1.6e7, 2.7e8"}, "descending by exchange": {"prefactor": "3.2e12, 3.2e12, 3.2e12, 3.2e12 (assumed to be that for hopping on the terrace, so these rates may be tenfold off or more)", "RPBE": "1.5e10, 4.3e10, 1.5e11, 2.9e11", "r²SCAN+rVV10": "2.0e10, 5.5e10, 1.8e11, 3.4e11"}}, "sites_and_saddles_in_RPBE": {"terrace site": {"nearest_neighbours_A": "3 Co at 2.22", "distance_beyond_the_edge's_row_A": -2.85, "height_over_the_edge's_row_A": 1.7, "most_displaced_atom_of_the_slab": "Co, by 0.10 Å", "adatom's_Bader_charge_e": 0.36, "adatom's_Hirshfeld_moment_muB_along_the_top_layer's": -0.94, "change_in_the_work_function_eV": -0.45, "atoms_around_the_adatom_A": "Mo 0.00 0.00 0.00; Co -1.33 1.10 -1.39; Co 1.33 1.10 -1.39; Co 0.00 -1.13 -1.91; Co 0.00 3.10 -1.00; Co -2.51 -1.04 -1.89; Co 2.51 -1.04 -1.89; Co 0.00 0.82 -3.54; Co 1.26 -3.17 -2.41; Co -1.26 -3.17 -2.41; Co 3.77 1.08 -1.45; Co -2.52 3.19 -1.01; Co 2.52 3.19 -1.01"}, "saddle on the terrace": {"energy_over_the_terrace_site_eV": 0.299, "nearest_neighbours_A": "2 Co at 2.19, 1 Co at 2.39", "distance_beyond_the_edge's_row_A": -3.37, "height_over_the_edge's_row_A": 1.71, "most_displaced_atom_of_the_slab": "Co, by 0.17 Å", "adatom's_Bader_charge_e": 0.35, "adatom's_Hirshfeld_moment_muB_along_the_top_layer's": -1.11, "change_in_the_work_function_eV": -0.43, "adatom's_rough_share_of_the_motion_along_the_path": 0.84, "atoms_around_the_adatom_A": "Mo 0.00 0.00 0.00; Co -0.40 1.71 -1.31; Co 1.01 -0.65 -1.83; Co -1.56 -0.55 -1.72; Co 2.14 1.53 -1.29; Co -2.86 1.56 -1.33; Co -0.31 -2.68 -2.28; Co 0.93 1.32 -3.43; Co 0.92 3.69 -0.91; Co 3.48 -0.55 -1.81; Co -0.31 -0.80 -3.90; Co -1.58 1.32 -3.43; Co -1.62 3.73 -0.91; Co 2.22 -2.67 -2.31"}, "site at the brink": {"energy_over_the_terrace_site_eV": 0.232, "nearest_neighbours_A": "1 Co at 2.20, 2 Co at 2.26", "distance_beyond_the_edge's_row_A": -0.73, "height_over_the_edge's_row_A": 1.67, "most_displaced_atom_of_the_slab": "Co, by 0.10 Å", "adatom's_Bader_charge_e": 0.32, "adatom's_Hirshfeld_moment_muB_along_the_top_layer's": -1.35, "change_in_the_work_function_eV": -0.4, "atoms_around_the_adatom_A": "Mo 0.00 0.00 0.00; Co 0.00 -1.11 -1.91; Co 1.33 1.15 -1.42; Co -1.33 1.15 -1.42; Co 2.50 -0.98 -1.86; Co -2.50 -0.98 -1.86; Co 0.00 0.88 -3.51; Co 1.27 -3.12 -2.38; Co -1.27 -3.12 -2.38; Co 3.77 1.08 -1.44"}, "saddle of the descent by a hop": {"energy_over_the_terrace_site_eV": 0.98, "nearest_neighbours_A": "2 Co at 2.23", "distance_beyond_the_edge's_row_A": 0.86, "height_over_the_edge's_row_A": 1.59, "most_displaced_atom_of_the_slab": "Co, by 0.07 Å", "adatom's_Bader_charge_e": 0.33, "adatom's_Hirshfeld_moment_muB_along_the_top_layer's": -2.78, "change_in_the_work_function_eV": -0.43, "adatom's_rough_share_of_the_motion_along_the_path": 0.93, "atoms_around_the_adatom_A": "Mo 0.00 0.00 0.00; Co -1.30 -0.52 -1.73; Co 1.30 -0.52 -1.73; Co 0.00 -2.56 -2.15; Co 1.27 1.42 -3.22; Co -1.27 1.42 -3.22; Co 0.00 -0.69 -3.82; Co -3.77 -0.41 -1.76"}, "saddle of the descent by exchange": {"energy_over_the_terrace_site_eV": 0.371, "nearest_neighbours_A": "1 Co at 2.19, 1 Co at 2.29, 1 Co at 2.34, 1 Co at 2.62", "distance_beyond_the_edge's_row_A": -0.62, "height_over_the_edge's_row_A": 1.12, "most_displaced_atom_of_the_slab": "Co, by 1.23 Å, with its neighbours 1 Mo at 2.19, 1 Co at 2.20, 1 Co at 2.36 Å", "adatom's_Bader_charge_e": 0.36, "adatom's_Hirshfeld_moment_muB_along_the_top_layer's": -1.06, "change_in_the_work_function_eV": -0.27, "adatom's_rough_share_of_the_motion_along_the_path": 0.32, "atoms_around_the_adatom_A": "Mo 0.00 0.00 0.00; Co -0.66 1.94 -0.78; Co 1.17 -1.37 -1.41; Co -1.39 -1.31 -1.36; Co 2.33 0.83 -0.88; Co -2.71 0.77 -0.89; Co 1.10 0.64 -2.89; Co -1.36 0.65 -2.90; Co -0.12 -1.48 -3.48; Co -0.11 -3.38 -1.87; Co -0.03 2.87 -2.68; Co 3.63 -1.27 -1.39"}, "site at the step's foot": {"energy_over_the_terrace_site_eV": -0.849, "nearest_neighbours_A": "2 Co at 2.33, 1 Co at 2.42, 2 Co at 2.48", "distance_beyond_the_edge's_row_A": 2.14, "height_over_the_edge's_row_A": -0.1, "most_displaced_atom_of_the_slab": "Co, by 0.07 Å", "adatom's_Bader_charge_e": 0.39, "adatom's_Hirshfeld_moment_muB_along_the_top_layer's": -1.19, "change_in_the_work_function_eV": -0.17, "atoms_around_the_adatom_A": "Mo 0.00 0.00 0.00; Co 1.32 -0.21 -1.91; Co -1.32 -0.21 -1.91; Co 0.00 1.95 -1.44; Co -1.26 -2.10 -0.37; Co 1.26 -2.10 -0.37; Co 0.00 -2.33 -2.43; Co 2.51 1.91 -1.46; Co -2.51 1.91 -1.46; Co 0.00 0.94 -3.71"}, "saddle along the step's foot": {"energy_over_the_terrace_site_eV": -0.327, "nearest_neighbours_A": "1 Co at 2.22, 1 Co at 2.35, 2 Co at 2.50", "distance_beyond_the_edge's_row_A": 2.42, "height_over_the_edge's_row_A": -0.12, "most_displaced_atom_of_the_slab": "Co, by 0.23 Å", "adatom's_Bader_charge_e": 0.39, "adatom's_Hirshfeld_moment_muB_along_the_top_layer's": -1.38, "change_in_the_work_function_eV": -0.16, "adatom's_rough_share_of_the_motion_along_the_path": 0.91, "atoms_around_the_adatom_A": "Mo 0.00 0.00 0.00; Co 0.00 -0.48 -2.16; Co 0.00 -2.31 -0.45; Co -1.26 1.63 -1.43; Co 1.26 1.63 -1.43; Co -2.51 -0.46 -1.88; Co 2.51 -0.46 -1.88; Co 2.49 -2.36 -0.40; Co -2.49 -2.36 -0.40; Co 1.27 -2.60 -2.50; Co -1.27 -2.60 -2.50; Co 0.00 3.74 -1.04; Co 1.28 0.69 -3.79; Co -1.28 0.69 -3.79"}}, "clean_surface": {"work_function_eV": {"RPBE": 4.43, "r²SCAN+rVV10": 4.72}, "largest_Hirshfeld_moment_of_an_atom_muB": {"RPBE": 1.9, "r²SCAN+rVV10": 2.0}}, "free_atom": {"moment_muB": {"RPBE": 6.0, "r²SCAN+rVV10": 6.0}}, "notes_on_the_results": {"doubts": ["The separate search in r²SCAN+rVV10 gave a lower barrier for descending by a hop. Its saddle isn't quite RPBE's, so the difference may be a missed path's, and not the functional's."]}, "run_times": ["r²SCAN+rVV10 relaxation of a bulk metal in the DFT code (2 atoms): 14 s on 8 vCPUs (AMD EPYC).", "r²SCAN+rVV10 relaxation of a clean slab (108 atoms): 966 s on 16 vCPUs (AMD EPYC).", "RPBE relaxation of a bulk metal in the DFT code (2 atoms): 13 s on 8 vCPUs (AMD EPYC).", "RPBE relaxation of a clean slab, 2 runs (108 atoms): 85 to 356 s each on 16 vCPUs (AMD EPYC).", "search for sites and paths on the learned potential PET-OMat-S v1.0.0 (109 atoms): 383 s on 8 vCPUs (AMD EPYC).", "RPBE single points that steer the search in the DFT code, 9 runs (109 atoms): 332 to 917 s each on 16 vCPUs (AMD EPYC, Intel Xeon).", "search for sites and paths on the learned potential PET-OMat-S v1.0.0, corrected to the DFT points so far, 8 runs (109 atoms): 151 to 714 s each on 8 vCPUs (AMD EPYC, Intel Xeon).", "RPBE points that settle a minimum, and its search for lower states, in the DFT code, 5 runs (109 atoms): 591 to 1,494 s each on 16 vCPUs (AMD EPYC, Intel Xeon).", "RPBE points that settle a saddle, and its search for lower states, in the DFT code, 4 runs (109 atoms): 688 to 3,701 s each on 16 vCPUs (AMD EPYC).", "RPBE single point of a clean slab, with the search for lower states, in the DFT code (108 atoms): 339 s on 16 vCPUs (AMD EPYC).", "RPBE states of a free atom in the DFT code (1 atoms): 9 s on 8 vCPUs (AMD EPYC).", "RPBE single points for the adatom's vibrations in the DFT code, 6 runs (109 atoms): 657 to 3,412 s each on 16 vCPUs (AMD EPYC, Intel Xeon).", "r²SCAN+rVV10 single point of a clean slab, with the search for lower states, in the DFT code (108 atoms): 1,022 s on 16 vCPUs (AMD EPYC).", "r²SCAN+rVV10 states of a free atom in the DFT code (1 atoms): 32 s on 8 vCPUs (AMD EPYC).", "r²SCAN+rVV10 points that settle a minimum, and its search for lower states, in the DFT code, 3 runs (109 atoms): 837 to 1,824 s each on 32 vCPUs (AMD EPYC).", "r²SCAN+rVV10 points that settle a saddle, and its search for lower states, in the DFT code, 6 runs (109 atoms): 1,066 to 9,092 s each on 32 vCPUs (AMD EPYC, AMD EPYC 9755, Intel Xeon).", "r²SCAN+rVV10 single points that steer the search in the DFT code (109 atoms): 1,168 s on 16 vCPUs (Intel Xeon).", "convergence of a site or saddle in the DFT code, with no result as it ran out of memory, 2 runs: 2,329 to 3,408 s each on 16 vCPUs (AMD EPYC).", "r²SCAN+rVV10 points that settle a minimum, and its search for lower states, in the DFT code (109 atoms): 2,092 s on 16 vCPUs (AMD EPYC)."]}